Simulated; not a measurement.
{"property": "capture of carriers at a defect's level", "host": "Hf₀.₅Zr₀.₅O₂ in hafnia's polar orthorhombic form, with Hf and Zr in alternate (001) planes", "formula": "HfZrO4", "space_group": "Pc", "defect": "Y on a site of Hf next to Y on a site of Hf", "symbol": "Y_Hf–Y_Hf", "level": "(+2/+1)", "series": ["Capture at the levels of Y_Hf–Y_Hf in Hf₀.₅Zr₀.₅O₂ in hafnia's polar orthorhombic form, with Hf and Zr in alternate (001) planes", "Capture at the (+2/+1) level of Y_Hf in Hf₀.₅Zr₀.₅O₂ in hafnia's polar orthorhombic form, with Hf and Zr in alternate (001) planes, alone and with a neighbouring defect"], "method": "Every value is calculated by DFT, and not measured, in our plane-wave PAW DFT code. Each is under its method's name: the screened hybrid HSE06; DD-r²SCAN, which is r²SCAN with a share of 1/ε∞ = 0.205 of unscreened exact exchange; the middle-range hybrid HISS; or plain r²SCAN, whose gap is too narrow. The cell has 144 sites, on r²SCAN's lattice, with one mean-value k-point and smooth cutoffs centred on 510 eV (HSE06 and HISS) and 540 eV (DD-r²SCAN and r²SCAN). Each charge's start came from a search of many sites, shapes and spins in r²SCAN and HSE06, on an earlier build, or from further HSE06 relaxations that bettered it. HSE06 relaxed those starts. To find two states that a downhill path joins, one charge's structure is then given the other charge and relaxed. Each method relaxed both states at those spins, and followed each along the line through the minima, with closed shells kept unpolarised. Lower electronic states were searched for at both minima's structures, and not at the other points. The points take a looser SCF tolerance than the default, which moved a test's energy by under 0.2 meV. Where the carrier leaves its orbital on the defect, the difference of the two curves is extended as a straight line. Levels have Kumagai and Oba's correction (Phys. Rev. B 89, 195205), and count from that method's own band edges. The ions beyond the cell are added, as a second vibration that a point charge displaces, to the relaxation energies, Huang–Rhys factors, light, barriers and cross-sections. Cross-sections follow Alkauskas, Yan and Van de Walle (Phys. Rev. B 90, 075202), on each method's anharmonic curves. All take HSE06's electron–phonon coupling with the bands within 26 meV of the edge, uncorrected for the cell's charge, and a point charge's Sommerfeld factor at HSE06's harmonic mean mass. That analysis is by our own code. There is no spin–orbit coupling, dispersion term, vibrational entropy or narrowing of the gap by vibrations.", "lab_check": {"result": "This kind missed most of the marks that were set before it was compared with measurements. Only its levels passed. The figures are HSE06's, mostly for Si, Ge and GaN, and no gate oxide or silicon nitride was checked.", "levels": "Passed in HSE06 and DD-r²SCAN, and missed in the other two. 55 of 57 were found, and missed by 0.13 eV on average (10% of the gap), and by up to 0.67. DD-r²SCAN's missed by 0.13, HISS's by 0.18 and r²SCAN's by 0.28. Differences within a host missed by 0.14 eV, which is 90% of their mean size, though those over 0.2 eV had the right sign in 93% of pairs. The only three in oxides (Ga₂O₃ and ZnO) were all about 0.4 eV too shallow (34 to 71% of their depth). HSE06's gaps of GaN and AlN are 8% too narrow, and the other hybrids' 5 to 16% too wide. Oxides' gaps may be further off.", "relaxation_energies": "Missed. 20 were too large by 0.17 eV on average (53% of the measured mean), as an offset and not a factor, and the other hybrids' were larger still. In GaN about 0.07 eV of that comes from how the measured ones are defined. Changes within a host were good to 28%, and those over 0.1 eV had the right sign in 96% of pairs. Ten phonon energies were 37% too low, largely as they leave out the ions beyond the cell.", "light": "Missed. All 16 energies were too low, by 0.45 eV on average (17%; DD-r²SCAN's missed by 12% and HISS's by 11%) and by up to 1.3 in ZnO, though changes over 0.2 eV within a host all had the right sign. Ten widths in GaN were within 11% on average, but their order was unreliable.", "cross_sections": "Missed badly. 30 of 44 got a value. The 16 that release under three times their relaxation energy were off by a median factor of 10, and by up to 10⁵. The other 14 were off by a median factor of about 6,000, and by up to 10¹⁰ or more, nearly all too low, as were all 7 at attractive centres.", "barriers": "Missed. The cross-sections' own had a value for only 11, which missed by 0.02 eV on average, or as much as their size. Of the 16 classical barriers on the curves, 8 were under 0.1 eV, and the rest were 0.12 to 2.3 eV. So a high barrier or a small cross-section here doesn't show that the real capture is slow."}, "known_error": "A random sample, of 69 levels of 25 defects, was repeated in HSE06 in a cell about twice as large, at one k-point. In gaps over 2 eV the levels moved by 0.3% of the gap on average, the relaxation energies by 1.5% of their mean and the barriers by 5% of theirs. In narrower gaps those were 1.3%, 7% and 27%, the last mostly in a few cases. Cross-sections typically moved under twofold, but at worst by over 10⁵ (in Ge). By the later, fuller set of those repeats, about one in nine distances between the minima, and one in seven Huang–Rhys factors, moved by 10% or more. Searching 26 crossings in all coordinates changed their barriers by about 20% of their mean, and lowered 5 by over 0.1 eV. In a small cell, VASP's HSE06 repeated 172 sums of the two relaxation energies to 0.3% of their mean in the wider gaps, and to 0.5% in the narrower. In one more it ended in another electronic state, and was 55% higher. A barrier that rests on an extended curve is rough. Searching 61 defects again, with three times the random moves, found a lower state at 7 of their 183 stable charges (4%).", "definitions": "Q is the mass-weighted distance along the straight line from the higher charge's minimum (x = 0) to the lower's (x = 1). A charge's relaxation energy is its energy at the other's structure above its own minimum. Its phonon energy is from the cell's curvature along Q about that minimum, and its Huang–Rhys factor counts the phonons in its relaxation. A barrier on the curves is the least classical energy at which the two states meet, with the carrier at its band's edge. Tunnelling or a crossing off the line can make a real activation energy far lower, and a repulsive centre's field adds to it. Marcus's is (released − λ)²/4λ, for the mean relaxation energy λ, where the two are within twofold. A capture is inverted if it releases more than the final charge's relaxation energy. Light's energies are vertical ones, between the level and that band's edge. They're given where they lie in the gap and both charges keep the carrier on the defect, and don't show that it glows. A width is at half height, for a Gaussian. It takes one vibration along the line for all those in the cell, and so is narrower than they would give wherever soft and stiff ones both take part. A cross-section is for direct capture by many phonons alone, into one final structure, and is the coefficient over √(3kT/m), with the density-of-states mass. It leaves out capture through excited or hydrogen-like states, other vibrations, Auger capture and light, so a real one can be far larger. The carrier is taken to be in its band, though many oxides trap holes by themselves. A host's atom between the sites, with an empty site beside it, has sometimes just swung aside by about 1 Å, with its bonds whole. A small v is a vacancy.", "notes_with_values_in_HSE06_unless_they_name_another_method": ["In this host HSE06 traps a hole with no defect, about 0.35 eV from its band's edge. So a defect binds one only by as much as its level is deeper than that.", "Some of these results are doubtful; see the notes after them."], "band_gap_eV": {"HSE06": 5.62, "DD-r²SCAN": 6.33, "HISS": 6.49, "r²SCAN": 4.47}, "level_above_valence_band_eV": {"HSE06": 0.43, "DD-r²SCAN": 0.83, "HISS": 0.92, "r²SCAN": -0.16}, "distance_between_the_minima_u½Å": {"HSE06": 3.21, "DD-r²SCAN": 3.35, "HISS": 3.49, "r²SCAN": 2.57}, "longest_move_of_an_atom_Å": {"HSE06": 0.15, "DD-r²SCAN": 0.17, "HISS": 0.17, "r²SCAN": 0.13}, "part_of_each_relaxation_energy_from_ions_beyond_the_cell_eV": 0.29, "states": [{"charge": 2, "net_spin_μB": 2, "structure_in_HSE06": "One Y lies on a 7-fold site of Hf, with 8 O at 2.19 to 2.97 Å. One Y lies on a 7-fold site of Hf, with 8 O at 2.14 to 2.85 Å. Those two atoms are 4.04 Å apart. Of the host's other atoms, these have drawn together: O–O from 2.72 to 1.45 Å. Of the host's other atoms, these have drawn apart: O–Hf from 2.14 to 3.18 Å.", "relaxation_is_a_rough_one_from_an_extended_curve_in": "HSE06, DD-r²SCAN, HISS and r²SCAN", "relaxation_energy_eV": {"HSE06": 1.1, "DD-r²SCAN": 1.15, "HISS": 1.35, "r²SCAN": 0.61}, "phonon_energy_meV": {"HSE06": 26, "DD-r²SCAN": 26, "HISS": 27, "r²SCAN": 20}, "Huang_Rhys_factor": {"HSE06": 35.0, "DD-r²SCAN": 36.0, "HISS": 43.0, "r²SCAN": 20.0}}, {"charge": 1, "net_spin_μB": 1, "structure_in_HSE06": "One Y lies on a 7-fold site of Hf, with 8 O at 2.19 to 3.00 Å. One Y lies on a 7-fold site of Hf, with 8 O at 2.13 to 2.88 Å. Those two atoms are 4.04 Å apart. Of the host's other atoms, these have drawn together: O–O from 2.72 to 1.45 Å. Of the host's other atoms, these have drawn apart: O–Hf from 2.14 to 3.18 Å.", "relaxation_energy_eV": {"HSE06": 1.29, "DD-r²SCAN": 1.35, "HISS": 1.44, "r²SCAN": 0.83}, "phonon_energy_meV": {"HSE06": 29, "DD-r²SCAN": 29, "HISS": 29, "r²SCAN": 30}, "Huang_Rhys_factor": {"HSE06": 37.0, "DD-r²SCAN": 40.0, "HISS": 43.0, "r²SCAN": 22.0}}], "electron_capture": {"reaction": "Y_Hf–Y_Hf(+2) + e⁻ → Y_Hf–Y_Hf(+1)", "centre": "attractive", "energy_released_eV": {"HSE06": 5.19, "DD-r²SCAN": 5.5, "HISS": 5.58, "r²SCAN": 4.63}, "barrier_rests_on_an_extended_curve_in": "HSE06, DD-r²SCAN, HISS and r²SCAN", "barrier_on_the_curves_eV": {"HSE06": "over 2.5", "DD-r²SCAN": "over 2.5", "HISS": "over 2.5", "r²SCAN": "over 2.5"}, "Marcus's_barrier_eV": {"HSE06": "over 2.5", "DD-r²SCAN": "over 2.5", "HISS": "over 2.5", "r²SCAN": "over 2.5"}, "emitted_light_eV": {"HSE06": 3.9, "DD-r²SCAN": 4.16, "HISS": 4.13, "r²SCAN": 3.8}, "its_width_at_0_K_eV": {"HSE06": 0.54, "DD-r²SCAN": 0.54, "HISS": 0.55, "r²SCAN": 0.43}, "doubts_on_the_cross_section": "In HSE06 the capture releases over three times its relaxation energy, where one vibration gives far too little, and other routes usually take over. An attractive centre often captures much faster through its hydrogen-like states.", "direct_multiphonon_cross_section_at_300_K_cm²": {"HSE06": "under 1e-24", "DD-r²SCAN": "under 1e-24", "HISS": "under 1e-24", "r²SCAN": "under 1e-24"}, "in_HSE06": {"coupling_eV_per_u½Å": 0.007, "coupling_taken_at": "Y_Hf–Y_Hf(+2)", "Sommerfeld_factor_at_300_K": 18.0}}, "hole_capture": {"reaction": "Y_Hf–Y_Hf(+1) + h⁺ → Y_Hf–Y_Hf(+2)", "centre": "repulsive", "energy_released_eV": {"HSE06": 0.43, "DD-r²SCAN": 0.83, "HISS": 0.92, "r²SCAN": -0.16}, "barrier_rests_on_an_extended_curve_in": "HSE06, DD-r²SCAN, HISS and r²SCAN", "barrier_on_the_curves_eV": {"DD-r²SCAN": 0.03, "HISS": 0.04}, "Marcus's_barrier_eV": {"HSE06": 0.12, "DD-r²SCAN": 0.04, "HISS": 0.04, "r²SCAN": 0.27}, "absorbed_light_that_frees_the_carrier_eV": {"HSE06": 1.71, "DD-r²SCAN": 2.17, "HISS": 2.36, "r²SCAN": 0.67}, "direct_multiphonon_cross_section_at_300_K_cm²": {"HSE06": 1.3e-17, "DD-r²SCAN": 3.8e-16, "HISS": 2.5e-16, "r²SCAN": 1.6e-20}, "its_range_among_the_hybrids_in_decades": 1.5, "in_HSE06": {"coupling_eV_per_u½Å": 0.041, "coupling_taken_at": "Y_Hf–Y_Hf(+2)", "Sommerfeld_factor_at_300_K": 0.016, "coefficient_at_300_K_cm³_per_s": 9.8e-11, "cross_section_cm²": {"150 K": 7.4e-19, "450 K": 5.2e-17}, "its_activation_energy_near_300_K_eV": 0.1}}, "agreement_between_methods": {"the_level_lies": {"in the gap's lower half": "HSE06, DD-r²SCAN and HISS", "outside the gap": "r²SCAN"}, "the_lower_barrier_on_the_curves_is": {"the hole's": "HSE06, DD-r²SCAN, HISS and r²SCAN"}, "the_electron's_capture_is": {"inverted": "HSE06, DD-r²SCAN, HISS and r²SCAN"}, "the_hole's_capture_is": {"not inverted": "HSE06, DD-r²SCAN, HISS and r²SCAN"}, "range_of_λ_among_the_hybrids_as_percent_of_its_mean": 16}, "atoms_in_HSE06": {"orbital_that_takes_the_carrier": "By Löwdin's projections at x = 0.5 and one k-point, which can make like atoms differ, it has 58% on O15 (mostly p), 15% on O13 (mostly p) and 6% on O16 (mostly p), and 15% on the half of the atoms that is furthest from the defect.", "bonds_and_near_distances_that_change_most_Å_from_+2_to_+1": ["Hf2–O13 2.329 → 2.170", "Zr1–O15 2.301 → 2.148", "O15–Hf3 2.235 → 2.124", "Hf1–O14 2.145 → 2.252", "Hf1–O15 2.160 → 2.055", "O17–Zr1 2.183 → 2.268"], "columns": "atom | place at x = 0, in Å from the defect's middle | move to x = 1, in Å | moments at x = 0 and 1, in μB | Bader charges likewise", "nearest_atoms": ["Y1 | 1.38 -1.47 -0.08 | 0.00 0.00 0.00 | 0.00 0.00 | 2.28 2.27", "Y2 | -1.38 1.47 0.08 | 0.01 0.01 0.00 | 0.00 0.00 | 2.25 2.25", "O1 | -2.76 2.56 1.29 | 0.01 -0.01 0.01 | 0.01 0.01 | -1.38 -1.38", "O2 | -1.22 -0.38 -1.00 | -0.02 0.03 -0.02 | 0.00 0.00 | -0.74 -0.74", "O3 | -0.06 -2.47 1.23 | -0.01 0.01 0.00 | 0.00 0.00 | -1.39 -1.39", "O4 | 0.03 2.73 1.25 | 0.01 0.00 0.01 | 0.00 0.00 | -1.39 -1.39", "O5 | 0.14 0.13 -1.03 | -0.01 0.00 -0.01 | 0.00 0.00 | -0.78 -0.78", "O6 | 3.13 -0.33 -0.89 | -0.01 0.01 0.00 | 0.00 0.00 | -1.38 -1.38", "O7 | 1.97 -0.35 1.79 | 0.00 -0.01 0.00 | 0.00 0.00 | -1.37 -1.37", "O8 | 2.56 -2.87 -1.42 | -0.04 0.02 0.00 | 0.02 0.00 | -1.38 -1.39", "O9 | -0.64 0.28 1.86 | 0.00 0.00 0.00 | 0.00 0.00 | -1.36 -1.37", "O10 | -0.16 2.73 -1.40 | 0.01 0.00 0.00 | 0.00 0.00 | -1.40 -1.40", "O11 | 2.69 -2.83 1.23 | -0.01 -0.02 -0.01 | 0.02 0.02 | -1.38 -1.38", "O12 | -2.94 2.34 -1.38 | 0.02 0.00 0.00 | 0.00 0.00 | -1.39 -1.39", "Hf1 | 4.08 -3.59 -0.14 | -0.06 -0.13 -0.04 | 0.01 0.01 | 2.77 2.78", "Hf2 | -1.26 -3.72 -0.06 | 0.01 -0.02 -0.02 | 0.01 0.00 | 2.78 2.78", "O13 | 0.64 -4.83 -0.84 | -0.14 0.03 0.02 | 0.14 0.00 | -1.30 -1.37", "O14 | 5.26 -2.34 1.15 | -0.01 -0.03 -0.01 | 0.00 0.00 | -1.38 -1.38", "O15 | 3.09 -5.39 -0.81 | 0.05 -0.08 0.01 | 0.71 0.00 | -0.90 -1.38", "Hf3 | 1.33 -6.54 -0.06 | 0.06 0.09 -0.04 | 0.00 0.00 | 2.77 2.78", "O16 | 5.63 -4.76 -0.91 | 0.07 0.01 0.00 | 0.05 0.00 | -1.35 -1.37", "O17 | 5.26 -7.44 -3.93 | 0.01 0.00 0.01 | 0.00 0.00 | -1.38 -1.38", "Zr1 | 3.69 -6.49 -2.74 | -0.01 0.05 0.10 | 0.00 0.00 | 2.74 2.75"]}, "curves_in_HSE06": {"columns": "x | Q in u½Å | the cell's energy in eV above its own minimum, of Y_Hf–Y_Hf(+2) | of Y_Hf–Y_Hf(+1). Brackets mark a point that the curve leaves out, as one charge's electrons are changing their state there or before it, and a dash one that wasn't obtained.", "points": ["-1.74 | -5.58 | 2.603 | –", "-1.28 | -4.11 | 1.402 | –", "-0.84 | -2.71 | 0.604 | –", "-0.42 | -1.34 | 0.147 | (1.572)", "0.00 | 0.00 | 0.000 | 1.002", "0.25 | 0.80 | 0.050 | 0.572", "0.50 | 1.60 | 0.195 | 0.258", "0.75 | 2.41 | (0.407) | 0.066", "1.00 | 3.21 | (0.575) | 0.000", "1.37 | 4.38 | (0.716) | 0.148", "1.74 | 5.56 | (1.151) | 0.612", "2.10 | 6.74 | – | 1.413", "2.47 | 7.93 | – | 2.617"]}, "repeats": {"HSE06_in_96_sites_at_one_k_point": {"note": "A relaxation energy is a rough one, from an extended curve.", "level_above_valence_band_eV": 0.31, "distance_u½Å": 3.86, "relaxation_energies_eV": [1.1, 1.25], "barriers_eV": {"electron": "over 2.5"}}}, "host_crystal": {"primitive_cell_Å": ["0.0000 5.0511 0.0000", "-0.0077 0.0000 5.0781", "5.2654 0.0000 -0.0080"], "supercell_matrix": [[-2, 1, -1], [1, -2, -1], [-1, -2, 1]], "nearest_image_Å": 12.5, "means_over_directions_in_r²SCAN": {"optical_permittivity": 4.88, "static_permittivity": 23.6, "mean_longitudinal_optical_phonon_meV": 83}, "masses_of_one_band_and_valley_in_HSE06": {"electron": {"density_of_states": 1.8, "harmonic_mean": 1.8}, "hole": {"density_of_states": 2.5, "harmonic_mean": 1.7}}}, "notes_on_the_results": {"notes_with_values_in_HSE06_unless_they_name_another_method": ["The search for starts, in HSE06 or r²SCAN, met a state well under its own lowest Y_Hf–Y_Hf(+2), at this charge or another, in which the host had rearranged further or another defect had formed. That state wasn't taken as a start.", "The search for starts, in HSE06 or r²SCAN, met a state a little under its own lowest Y_Hf–Y_Hf(+1), at this charge or another, in which the host had rearranged further or another defect had formed. That state wasn't taken as a start.", "In r²SCAN the level lies outside the gap, so one of the two charges would give up its carrier to a band.", "With no defect, this host traps two holes in HSE06 as an O–O bond, and this level is little deeper than that, if at all. "]}, "run_times": ["HSE06 relaxation and search for lower electronic states in our DFT code, 3 runs (144 atoms): 31 to 41 s each on one H100.", "HSE06 in our DFT code: both charges' relaxations, the points of both curves, and the searches for lower electronic states, 2 runs (96 to 144 atoms): 195 to 261 s each on one H100.", "HSE06 relaxation of the perfect supercell, and band edges in the primitive cell, in our DFT code, 2 runs (96 to 144 atoms): 12 to 24 s each on one H200.", "HSE06 electron–phonon couplings with the band edges in our DFT code (144 atoms): 107 s on one H100.", "DD-r²SCAN in our DFT code: both charges' relaxations, the points of both curves, and the searches for lower electronic states (144 atoms): 362 s on one H100.", "DD-r²SCAN relaxation of the perfect supercell, and band edges in the primitive cell, in our DFT code (144 atoms): 24 s on one H200.", "HISS in our DFT code: both charges' relaxations, the points of both curves, and the searches for lower electronic states (144 atoms): 362 s on one H100.", "HISS relaxation of the perfect supercell, and band edges in the primitive cell, in our DFT code (144 atoms): 34 s on one H200.", "r²SCAN in our DFT code: both charges' relaxations, the points of both curves, and the searches for lower electronic states (144 atoms): 1,475 s on 32 vCPUs (AMD EPYC 9755).", "r²SCAN relaxation of the perfect supercell, and band edges in the primitive cell, in our DFT code (144 atoms): 17 s on 32 vCPUs (AMD EPYC)."]}